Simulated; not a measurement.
{"formula": "CsUV3O11", "space_group": "P2_1/c", "property": "electric field gradients and quadrupole couplings", "method": {"name": "r²SCAN+rVV10", "program": "dft", "known_error": "In our tests on 74 crystals, 83 quadrupole couplings of various elements lay typically 10% from the measured ones, and within 25% four times in five, though small ones can be far off."}, "notes": ["The gradients are for atoms at rest. Vzz is the tensor's principal value of largest size. A coupling is the size of eQVzz/h, for the isotope's tabulated quadrupole moment Q (Stone, IAEA, INDC(NDS)-0833, 2021). A site's number counts its element's sites in the structure's order. The gradients are calculated with harder PAW data than usual, which can change the gradients at elements other than U by about a tenth.", "Spin–orbit coupling is left out, which can move the gradients at and beside U. In our tests it moved some heavy elements' by next to nothing, and Bi's in Bi₂Se₃ by over half.", "The remaining notes are on the crystal's structure and ground state.", "Where empty 5f levels set the gap, that in r²SCAN+rVV10 can be far narrower than a hybrid functional's, and we haven't tested it against measurement.", "With spin–orbit coupling a gap in r²SCAN+rVV10 is usually too narrow, so it needn't be nearer the real one than the gap without."], "caution": "Some of these results are doubtful; see the notes after them.", "structure": {"cell": {"a": 12.035, "b": 6.799, "c": 11.868, "beta": 108.23}, "sites": [["Cs", "4e", 0.0562, 0.2348, 0.3781], ["U", "4e", 0.3198, 0.5013, 0.193], ["V", "4e", 0.2716, 0.7494, 0.9276], ["V", "4e", 0.274, 0.0042, 0.1786], ["V", "4e", 0.3646, 0.249, 0.9569], ["O", "4e", 0.1312, 0.7448, 0.8822], ["O", "4e", 0.134, 0.0199, 0.1351], ["O", "4e", 0.1625, 0.0092, 0.6418], ["O", "4e", 0.3074, 0.6913, 0.5867], ["O", "4e", 0.3088, 0.6918, 0.7914], ["O", "4e", 0.3075, 0.0049, 0.8969], ["O", "4e", 0.3119, 0.0041, 0.4826], ["O", "4e", 0.3175, 0.1909, 0.0879], ["O", "4e", 0.3201, 0.1905, 0.2971], ["O", "4e", 0.475, 0.5033, 0.2429], ["O", "4e", 0.5031, 0.2451, 0.0014]], "relaxed_in": "r²SCAN+rVV10", "starting_structure": "a measured one from the Crystallography Open Database"}, "values": {"sites": {"Cs": {"Vzz_1e21_V_per_m2": -3.96, "asymmetry": 0.72, "isotope": "133Cs", "quadrupole_coupling_size_MHz": 0.328, "highest_NQR_line_MHz": 0.067}, "U": {"Vzz_1e21_V_per_m2": 81.9, "asymmetry": 0.09, "Vzz_axis": "towards a neighbouring O"}, "V1": {"Vzz_1e21_V_per_m2": 1.71, "asymmetry": 0.89, "isotope": "51V", "quadrupole_coupling_size_MHz": 2.15, "highest_NQR_line_MHz": 0.422}, "V2": {"Vzz_1e21_V_per_m2": 2.11, "asymmetry": 0.49, "isotope": "51V", "quadrupole_coupling_size_MHz": 2.65, "highest_NQR_line_MHz": 0.554}, "V3": {"Vzz_1e21_V_per_m2": -1.16, "asymmetry": 0.88, "isotope": "51V", "quadrupole_coupling_size_MHz": 1.45, "highest_NQR_line_MHz": 0.286}, "O1": {"Vzz_1e21_V_per_m2": 0.48, "asymmetry": 0.61, "isotope": "17O", "quadrupole_coupling_size_MHz": 0.3, "highest_NQR_line_MHz": 0.085}, "O2": {"Vzz_1e21_V_per_m2": 0.33, "asymmetry": 0.56, "isotope": "17O", "quadrupole_coupling_size_MHz": 0.201, "highest_NQR_line_MHz": 0.057}, "O3": {"Vzz_1e21_V_per_m2": 0.68, "asymmetry": 0.21, "isotope": "17O", "quadrupole_coupling_size_MHz": 0.42, "highest_NQR_line_MHz": 0.125}, "O4": {"Vzz_1e21_V_per_m2": -5.49, "asymmetry": 0.33, "isotope": "17O", "quadrupole_coupling_size_MHz": 3.4, "highest_NQR_line_MHz": 0.999}, "O5": {"Vzz_1e21_V_per_m2": -5.43, "asymmetry": 0.33, "isotope": "17O", "quadrupole_coupling_size_MHz": 3.36, "highest_NQR_line_MHz": 0.987}, "O6": {"Vzz_1e21_V_per_m2": -5.42, "asymmetry": 0.59, "isotope": "17O", "quadrupole_coupling_size_MHz": 3.35, "highest_NQR_line_MHz": 0.948}, "O7": {"Vzz_1e21_V_per_m2": -5.45, "asymmetry": 0.6, "isotope": "17O", "quadrupole_coupling_size_MHz": 3.37, "highest_NQR_line_MHz": 0.954}, "O8": {"Vzz_1e21_V_per_m2": -5.52, "asymmetry": 0.46, "isotope": "17O", "quadrupole_coupling_size_MHz": 3.42, "highest_NQR_line_MHz": 0.987}, "O9": {"Vzz_1e21_V_per_m2": -5.63, "asymmetry": 0.44, "isotope": "17O", "quadrupole_coupling_size_MHz": 3.48, "highest_NQR_line_MHz": 1.01}, "O10": {"Vzz_1e21_V_per_m2": 1.04, "asymmetry": 0.41, "isotope": "17O", "quadrupole_coupling_size_MHz": 0.642, "highest_NQR_line_MHz": 0.187}, "O11": {"Vzz_1e21_V_per_m2": 0.29, "asymmetry": 0.12, "isotope": "17O", "quadrupole_coupling_size_MHz": 0.178, "highest_NQR_line_MHz": 0.053}}}, "ground_state": {"method": "r²SCAN+rVV10", "program": "dft", "energy_above_hull_meV_per_atom": 0, "magnetic_order": "none"}, "notes_on_the_results": {"notes": ["Among the atoms of U, Vzz lies along 2 different directions.", "Where the asymmetry is near 1, Vzz's sign and axis say little.", "The remaining notes are on the crystal's structure and ground state.", "The ground state's band edges weren't searched for again with spin–orbit coupling, so its gap with that may be too wide."]}, "run_times": {"this_property": ["r²SCAN+rVV10 single point with electric field gradients (64 atoms, 48 k-points, 800 eV cutoff): 4.9 min on 16 vCPUs (AMD EPYC)."]}}